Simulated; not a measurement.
{"formula": "CaTi5O11", "space_group": "Pnma", "property": "phonon spectrum", "method": {"name": "harmonic phonons by finite displacements in r²SCAN", "program": "The DFT code for the forces and phonopy 4.13 for the interpolation, with our own scripts for the force constants and sums", "known_error": "In our tests of r²SCAN on insulators without moments, the highest optical frequency at Γ, without any longitudinal shift, was typically 1.3% from the measured one (91 crystals) and the entropy at 298 K 1.2% (62), with nine in ten within about 6 and 4%, but one soft polar mode was 30% too low."}, "notes": ["The force constants are from frozen waves at 12 distinct wavevectors, on a superlattice that is at least 15 Å across.", "The LO–TO splitting is from Born charges and ε∞ found by perturbation theory with r²SCAN.", "The optical frequencies at Γ are without the shift of the longitudinal modes.", "The sums over the modes are given whether or not the crystal survives to each temperature, and leave out anharmonicity and thermal expansion.", "An instability between the calculated wavevectors could be missed, as could a weak one to a uniform strain.", "The Debye temperature is that of a Debye spectrum with the same mean frequency, and can lie far from the usual one, which rests on the sound waves.", "The dispersion's lines are in the reciprocal axes of the conventional cell, and run from Γ up to the wave that doubles the primitive cell. A point with * is interpolated, which is least sure for the lowest branches, and can make a real mode imaginary. At ζ = 0 the longitudinal modes have their shift for that direction. Only the lowest and the highest modes are listed, and … stands for the rest.", "Wavevectors q are in the reciprocal axes of the conventional cell.", "The remaining notes are on the crystal's structure and ground state.", "In a wide-gap oxide of Ti, V, Nb, Ta, Mo or W, the gap in r²SCAN is typically 0 to 15% below the measured edge of absorption, by our tests."], "values": {"has_imaginary_modes": false, "highest_frequency_cm-1": 922, "optical_frequencies_at_gamma_cm-1": [66, 71, 85, 90, 92, 96, 97, 100, 104, 110, 110, 112, 118, 118, 123, 125, 126, 128, 130, 131, 134, 134, 139, 139, 141, 157, 158, 163, 166, 172, 173, 174, 176, 178, 179, 179, 181, 184, 185, 186, 188, 188, 188, 194, 194, 195, 196, 198, 201, 202, 204, 207, 207, 210, 210, 211, 213, 215, 227, 228, 232, 247, 248, 250, 251, 254, 254, 256, 257, 258, 259, 263, 263, 266, 268, 268, 269, 269, 270, 271, 273, 279, 280, 282, 287, 290, 291, 295, 295, 297, 301, 302, 308, 308, 314, 315, 317, 321, 321, 322, 326, 327, 328, 328, 329, 330, 331, 339, 339, 339, 341, 357, 358, 361, 366, 366, 369, 370, 374, 374, 377, 383, 388, 392, 394, 401, 415, 423, 425, 428, 431, 433, 435, 435, 437, 438, 445, 451, 453, 457, 463, 464, 465, 468, 471, 472, 474, 475, 486, 486, 492, 499, 499, 500, 501, 503, 512, 520, 520, 521, 522, 531, 533, 540, 541, 545, 585, 595, 600, 604, 610, 610, 610, 611, 622, 628, 637, 646, 646, 647, 647, 668, 675, 687, 692, 716, 724, 736, 754, 770, 789, 799, 842, 856, 858, 866, 887, 900, 906, 910, 917], "highest_longitudinal_frequency_at_gamma_cm-1": 922, "frequencies_at_zone_boundary_cm-1": {"q = (0, 1/2, 0)": [40, 40, 40, 40, 78, 78, 93, 93, 100, 100, 106, 106, 107, 107, 109, 109, 113, 113, 122, 122, 123, 123, 137, 137, 139, 139, 146, 146, 153, 153, 160, 160, 172, 172, 172, 172, 180, 180, 186, 186, 186, 186, 191, 191, 192, 192, 197, 197, 199, 199, 203, 203, 204, 204, 207, 207, 211, 211, 215, 215, 227, 227, 234, 234, 250, 250, 252, 252, 253, 253, 259, 259, 262, 262, 263, 263, 263, 263, 265, 265, 270, 270, 273, 273, 278, 278, 288, 288, 293, 293, 300, 300, 300, 300, 306, 306, 314, 314, 320, 320, 322, 322, 322, 322, 328, 328, 328, 328, 331, 331, 340, 340, 352, 352, 359, 359, 364, 364, 366, 366, 380, 380, 381, 381, 387, 387, 396, 396, 397, 397, 425, 425, 434, 434, 437, 437, 442, 442, 443, 443, 454, 454, 458, 458, 466, 466, 473, 473, 473, 473, 475, 475, 490, 490, 500, 500, 502, 502, 507, 507, 521, 521, 521, 521, 537, 537, 543, 543, 582, 582, 595, 595, 610, 610, 611, 611, 615, 615, 632, 632, 646, 646, 647, 647, 684, 684, 695, 695, 731, 731, 761, 761, 795, 795, 850, 850, 860, 860, 889, 889, 908, 908, 910, 910], "q = (1/2, 0, 0)": [56, 56, 58, 58, 84, 84, 92, 92, 93, 93, 103, 103, 111, 111, 113, 113, 116, 116, 124, 124, 133, 133, 140, 140, 142, 142, 148, 148, 149, 149, 158, 158, 175, 175, 175, 175, 175, 175, 181, 181, 184, 184, 188, 188, 192, 192, 196, 196, 196, 196, 200, 200, 206, 206, 208, 208, 209, 209, 216, 216, 219, 219, 224, 224, 228, 228, 244, 244, 249, 249, 251, 251, 257, 257, 259, 259, 265, 265, 268, 268, 268, 268, 272, 272, 279, 279, 281, 281, 298, 298, 298, 298, 309, 309, 311, 311, 316, 316, 318, 318, 321, 321, 322, 322, 325, 325, 330, 330, 338, 338, 338, 338, 340, 340, 355, 355, 357, 357, 363, 363, 367, 367, 384, 384, 392, 392, 405, 405, 421, 421, 427, 427, 430, 430, 434, 434, 437, 437, 445, 445, 453, 453, 462, 462, 469, 469, 471, 471, 475, 475, 493, 493, 500, 500, 510, 510, 514, 514, 520, 520, 524, 524, 527, 527, 527, 527, 534, 534, 576, 576, 602, 602, 610, 610, 611, 611, 626, 626, 627, 627, 647, 647, 647, 647, 671, 671, 710, 710, 717, 717, 728, 728, 826, 826, 833, 833, 867, 867, 882, 882, 900, 900, 921, 921], "q = (0, 0, 1/2)": [56, 56, 62, 62, 107, 107, 113, 113, 136, 136, 146, 146, 148, 148, 150, 150, 153, 153, 158, 158, 159, 159, 170, 170, 174, 174, 180, 180, 181, 181, 183, 183, 186, 186, 188, 188, 199, 199, 206, 206, 210, 210, 219, 219, 224, 224, 228, 228, 230, 230, 235, 235, 237, 237, 238, 238, 240, 240, 243, 243, 249, 249, 255, 255, 260, 260, 263, 263, 274, 274, 276, 276, 292, 292, 300, 300, 302, 302, 308, 308, 320, 320, 324, 324, 325, 325, 331, 331, 337, 337, 346, 346, 349, 349, 352, 352, 356, 356, 357, 357, 360, 360, 363, 363, 364, 364, 370, 370, 370, 370, 378, 378, 388, 388, 393, 393, 397, 397, 405, 405, 408, 408, 414, 414, 415, 415, 418, 418, 422, 422, 431, 431, 434, 434, 441, 441, 457, 457, 462, 462, 466, 466, 469, 469, 475, 475, 477, 477, 485, 485, 496, 496, 503, 503, 522, 522, 524, 524, 537, 537, 570, 570, 579, 579, 586, 586, 587, 587, 609, 609, 610, 610, 629, 629, 637, 637, 651, 651, 657, 657, 680, 680, 686, 686, 761, 761, 767, 767, 802, 802, 804, 804, 830, 830, 830, 830, 835, 835, 836, 836, 900, 900, 902, 902], "q = (0, 1/2, 1/2)": [56, 56, 61, 61, 109, 109, 112, 112, 138, 138, 148, 148, 148, 148, 149, 149, 151, 151, 156, 156, 166, 166, 169, 169, 172, 172, 175, 175, 180, 180, 180, 180, 190, 190, 191, 191, 205, 205, 206, 206, 216, 216, 218, 218, 221, 221, 221, 221, 230, 230, 233, 233, 234, 234, 237, 237, 240, 240, 241, 241, 252, 252, 255, 255, 262, 262, 264, 264, 275, 275, 279, 279, 290, 290, 294, 294, 307, 307, 308, 308, 323, 323, 324, 324, 330, 330, 331, 331, 339, 339, 339, 339, 348, 348, 350, 350, 352, 352, 354, 354, 363, 363, 364, 364, 368, 368, 369, 369, 375, 375, 376, 376, 392, 392, 395, 395, 396, 396, 399, 399, 406, 406, 409, 409, 419, 419, 419, 419, 428, 428, 433, 433, 434, 434, 435, 435, 455, 455, 460, 460, 471, 471, 472, 472, 476, 476, 479, 479, 484, 484, 486, 486, 512, 512, 514, 514, 529, 529, 534, 534, 574, 574, 575, 575, 586, 586, 586, 586, 609, 609, 609, 609, 633, 633, 633, 633, 652, 652, 656, 656, 683, 683, 684, 684, 764, 764, 764, 764, 802, 802, 803, 803, 830, 830, 830, 830, 836, 836, 836, 836, 900, 900, 902, 902], "q = (1/2, 0, 1/2)": [61, 61, 63, 63, 107, 107, 116, 116, 126, 126, 130, 130, 138, 138, 150, 150, 154, 154, 173, 173, 174, 174, 176, 176, 179, 179, 180, 180, 184, 184, 188, 188, 190, 190, 192, 192, 197, 197, 200, 200, 205, 205, 215, 215, 218, 218, 224, 224, 231, 231, 231, 231, 236, 236, 238, 238, 239, 239, 246, 246, 246, 246, 254, 254, 263, 263, 264, 264, 273, 273, 280, 280, 288, 288, 290, 290, 300, 300, 312, 312, 324, 324, 330, 330, 333, 333, 335, 335, 340, 340, 342, 342, 345, 345, 348, 348, 351, 351, 355, 355, 360, 360, 364, 364, 366, 366, 369, 369, 369, 369, 378, 378, 387, 387, 389, 389, 397, 397, 398, 398, 407, 407, 415, 415, 416, 416, 422, 422, 423, 423, 430, 430, 435, 435, 444, 444, 452, 452, 457, 457, 470, 470, 474, 474, 477, 477, 481, 481, 490, 490, 501, 501, 507, 507, 514, 514, 526, 526, 528, 528, 570, 570, 579, 579, 586, 586, 587, 587, 609, 609, 610, 610, 630, 630, 637, 637, 652, 652, 656, 656, 680, 680, 687, 687, 762, 762, 767, 767, 801, 801, 804, 804, 830, 830, 831, 831, 835, 835, 836, 836, 900, 900, 902, 902], "q = (1/2, 1/2, 1/2)": [62, 62, 62, 62, 111, 111, 111, 111, 129, 129, 129, 129, 140, 140, 140, 140, 167, 167, 167, 167, 175, 175, 175, 175, 178, 178, 178, 178, 188, 188, 188, 188, 191, 191, 191, 191, 198, 198, 198, 198, 215, 215, 215, 215, 218, 218, 218, 218, 230, 230, 230, 230, 235, 235, 235, 235, 242, 242, 242, 242, 251, 251, 251, 251, 263, 263, 263, 263, 274, 274, 274, 274, 297, 297, 297, 297, 302, 302, 302, 302, 325, 325, 325, 325, 336, 336, 336, 336, 340, 340, 340, 340, 348, 348, 348, 348, 355, 355, 355, 355, 361, 361, 361, 361, 365, 365, 365, 365, 373, 373, 373, 373, 391, 391, 391, 391, 399, 399, 399, 399, 411, 411, 411, 411, 415, 415, 415, 415, 426, 426, 426, 426, 442, 442, 442, 442, 455, 455, 455, 455, 468, 468, 468, 468, 482, 482, 482, 482, 494, 494, 494, 494, 514, 514, 514, 514, 526, 526, 526, 526, 575, 575, 575, 575, 586, 586, 586, 586, 609, 609, 609, 609, 633, 633, 633, 633, 654, 654, 654, 654, 683, 683, 683, 683, 764, 764, 764, 764, 802, 802, 802, 802, 830, 830, 830, 830, 836, 836, 836, 836, 901, 901, 901, 901], "q = (1/2, 1/2, 0)": [66, 66, 66, 66, 72, 72, 72, 72, 111, 111, 111, 111, 113, 113, 113, 113, 122, 122, 122, 122, 134, 134, 134, 134, 139, 139, 139, 139, 154, 154, 154, 154, 174, 174, 174, 174, 176, 176, 176, 176, 185, 185, 185, 185, 194, 194, 194, 194, 200, 200, 200, 200, 207, 207, 207, 207, 216, 216, 216, 216, 222, 222, 222, 222, 234, 234, 234, 234, 252, 252, 252, 252, 256, 256, 256, 256, 264, 264, 264, 264, 271, 271, 271, 271, 282, 282, 282, 282, 300, 300, 300, 300, 306, 306, 306, 306, 320, 320, 320, 320, 323, 323, 323, 323, 329, 329, 329, 329, 334, 334, 334, 334, 348, 348, 348, 348, 360, 360, 360, 360, 374, 374, 374, 374, 404, 404, 404, 404, 415, 415, 415, 415, 435, 435, 435, 435, 440, 440, 440, 440, 458, 458, 458, 458, 473, 473, 473, 473, 482, 482, 482, 482, 508, 508, 508, 508, 516, 516, 516, 516, 523, 523, 523, 523, 530, 530, 530, 530, 582, 582, 582, 582, 610, 610, 610, 610, 622, 622, 622, 622, 647, 647, 647, 647, 702, 702, 702, 702, 722, 722, 722, 722, 830, 830, 830, 830, 873, 873, 873, 873, 911, 911, 911, 911]}, "dispersion_cm-1": {"(ζ, 0, 0)": {"ζ = 0": [0, 0, 0, 66, 71, 85, 90, 92, 96, 97, 100, 104, 110, 110, 112, 118, 119, "…", 887, 900, 906, 917, 922], "ζ = 1/4*": [29, 30, 59, 74, 77, 79, 83, 87, 93, 94, 98, 100, 112, 113, 115, "…", 892, 899, 901, 918, 921], "ζ = 1/2": [56, 56, 58, 58, 84, 84, 92, 92, 93, 93, 103, 103, 111, 111, 113, 113, 116, 116, 124, 124, 133, 133, 140, 140, 142, 142, 148, 148, 149, 149, "…", 833, 833, 867, 867, 882, 882, 900, 900, 921, 921]}, "(0, ζ, 0)": {"ζ = 0": [0, 0, 0, 67, 71, 85, 90, 92, 96, 97, 100, 104, 110, 110, 112, 118, 120, "…", 892, 900, 906, 910, 917], "ζ = 1/4*": [20, 20, 40, 57, 59, 92, 95, 96, 97, 98, 103, 103, 107, 109, 112, "…", 891, 903, 907, 910, 915], "ζ = 1/2": [40, 40, 40, 40, 78, 78, 93, 93, 100, 100, 106, 106, 107, 107, 109, 109, 113, 113, 122, 122, 123, 123, 137, 137, 139, 139, 146, 146, 153, 153, "…", 850, 850, 860, 860, 889, 889, 908, 908, 910, 910]}, "(0, 0, ζ)": {"ζ = 0": [0, 0, 0, 66, 71, 85, 90, 92, 96, 97, 100, 104, 110, 110, 112, 118, 119, "…", 887, 900, 906, 910, 917], "ζ = 1/4": [75, 87, 91, 96, 100, 101, 106, 109, 111, 116, 124, 131, 132, 135, 136, "…", 879, 887, 900, 908, 909], "ζ = 1/2": [56, 56, 62, 62, 107, 107, 113, 113, 136, 136, 146, 146, 148, 148, 150, 150, 153, 153, 158, 158, 159, 159, 170, 170, 174, 174, 180, 180, 181, 181, "…", 830, 830, 835, 835, 836, 836, 900, 900, 902, 902]}}, "density_of_states": {"bin_width_cm-1": 50, "percent_of_modes": [0, 3, 7, 10, 11, 10, 11, 9, 8, 7, 5, 3, 5, 2, 2, 2, 3, 2, 2]}, "mean_frequency_cm-1": 383, "mean_frequency_by_element_cm-1": {"Ca": 195, "Ti": 320, "O": 429}, "debye_temperature_of_the_mean_frequency_K": 735, "widest_gap_cm-1": 0, "zero_point_energy_meV_per_atom": 71.2, "vibrational_free_energy_meV_per_atom": {"50 K": 71, "100 K": 70, "200 K": 63, "298 K": 49, "600 K": -31, "1000 K": -190}, "vibrational_entropy_J_per_K_mol_atoms": {"50 K": 0.7, "100 K": 3.4, "200 K": 10.7, "298 K": 17.3, "600 K": 32.1, "1000 K": 44.1}, "isochoric_heat_capacity_J_per_K_mol_atoms": {"50 K": 1.8, "100 K": 6.7, "200 K": 14.5, "298 K": 18.6, "600 K": 22.9, "1000 K": 24.2}, "isochoric_specific_heat_at_298_K_J_per_g_K": 0.694, "mean_on_site_force_constant_N_per_m": {"Ca": 109, "Ti": 373, "O": 216}, "rms_displacement_along_one_axis_at_298_K_Å": {"Ca": 0.097, "Ti": 0.065, "O": 0.085}, "rms_displacement_along_one_axis_at_0_K_Å": {"Ca": 0.052, "Ti": 0.039, "O": 0.058}, "rms_displacement_by_axis_at_298_K_Å": {"Ca": {"a": 0.074, "b": 0.129, "c": 0.08}, "Ti": {"a": 0.063, "b": 0.069, "c": 0.062}, "O": {"a": 0.079, "b": 0.088, "c": 0.088}}}, "structure": {"cell": {"a": 12.047, "b": 17.791, "c": 3.767}, "sites": [["Ca", "4c", 0.1191, 0.25, 0.0066], ["Ti", "4c", 0.4067, 0.25, 0.9729], ["Ti", "8d", 0.0668, 0.0775, 0.5004], ["Ti", "8d", 0.2283, 0.5752, 0.5007], ["O", "4c", 0.4235, 0.25, 0.5015], ["O", "8d", 0.0456, 0.1779, 0.5013], ["O", "8d", 0.0793, 0.5452, 0.5003], ["O", "8d", 0.1063, 0.0765, 0.0007], ["O", "8d", 0.2097, 0.675, 0.4993], ["O", "8d", 0.2403, 0.0544, 0.5006]], "relaxed_in": "r²SCAN", "starting_structure": "a calculated one from the Materials Cloud three-dimensional crystals database, as copied in the data set Massive Atomic Diversity"}, "ground_state": {"method": "r²SCAN", "program": "dft", "energy_above_hull_meV_per_atom": 1, "magnetic_order": "none"}, "notes_on_the_results": {"notes": ["The zone's boundary is listed only where a wave doubles the cell. The softest mode there has 54% of its kinetic energy on Ti and 37% on O, and moves the atoms mostly along a.", "The spectrum has no gap wider than 6 cm⁻¹."]}, "run_times": {"this_property": ["r²SCAN single point, 18 runs (68 atoms, 32 k-points): 2.0 to 6.2 min each on 4 vCPUs, summing to 78 min.", "r²SCAN single point, 240 runs: from 40 s (68 atoms, 32 k-points) to 12 min (272 atoms, 8 k-points) on 16 vCPUs, summing to 13 h.", "r²SCAN single point, 88 runs: from 4 s (68 atoms, 32 k-points) to 9 s (272 atoms, 8 k-points) on one H100 GPU, summing to 9.0 min.", "r²SCAN DFPT permittivity and Born charges with their ground state (68 atoms, 12 k-points, further k-points of its own for the field's response): 2.3 min on 16 vCPUs (AMD EPYC).", "phonopy, phonon spectrum and thermal properties from given force constants (68 atoms): 21 s on 4 vCPUs (AMD EPYC).", "phonopy, phonon density of states from given force constants (68 atoms): 5 s on 4 vCPUs (Intel Xeon).", "phonopy, phonon dispersion from given force constants (68 atoms): 5 s on 4 vCPUs (AMD EPYC).", "Together these used 208 vCPU-hours and 9.0 min of an H100."]}}